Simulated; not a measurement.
{"formula": "Co", "space_group": "P6_3/mmc", "property": "sound speeds, the Debye temperature, and rough estimates of the thermal conductivity", "method": {"name": "Christoffel's equation for sound, starting from the crystal as relaxed in LAK", "program": "VASP 6.6.1", "in_general": "The elastic constants, from strained cells in the ground state's own method, give the speeds and the Debye temperature. Cahill's model gives the conductivity of a glass, and Slack's formula a rough one for the crystal, with no scattering calculated and the anharmonicity guessed from Poisson's ratio. In our test on 51 measured crystals, with r²SCAN's elastic constants, Slack's was typically off by a factor of 2.6, either way. The ground state's own program gives the stresses. Our own scripts fit the elastic constants to them, and apply the published formulas."}, "structure": {"cell": {"a": 2.528, "c": 4.122}, "sites": [["Co", "2c", "1/3", "2/3", 0.25]], "relaxed_in": "LAK", "starting_structure": "a measured one from the Crystallography Open Database"}, "values": {"longitudinal_sound_speed_of_a_polycrystal_in_km/s": null, "shear_sound_speed_of_a_polycrystal_in_km/s": null, "Debye_mean_of_the_sound_speeds_in_km/s": null, "highest_sound_speed_in_any_direction_in_km/s": null, "lowest_sound_speed_in_any_direction_in_km/s": null, "acoustic_impedance_of_a_polycrystal_in_MRayl": null, "Debye_temperature_from_the_elastic_constants_in_K": null, "least_lattice_thermal_conductivity_at_300_K_by_Cahill's_model_in_W/(m_K)": null, "lattice_thermal_conductivity_at_300_K_by_Slack's_formula_in_W/(m_K)": null}, "notes_on_the_results": {"notes": ["Sound, from the elastic constants by VASP's LAK: not settled. The energy jumps in a strained cell, as it does where the electrons end in another state, so the stresses give no reliable elastic constants."]}, "run_times": {"this_calculation": ["The learned potential PET-OMat, finite-difference Hessian to precondition DFT's relaxation, 5 runs (2 atoms): 1 to 9 s each on 4 vCPUs (AMD EPYC), summing to 21 s.", "VASP, LAK relaxation in a fixed cell for the elastic constants, 3 runs (2 atoms, 20,480 k-points, spin-polarised, 1 step): 7.9 to 9.0 min each on 16 vCPUs, summing to 25 min.", "VASP, LAK relaxation in a fixed cell for the elastic constants, 2 runs (2 atoms, 20,480 k-points, spin-polarised): 4.8 h (12 steps) and 6.9 h (16 steps) on 32 vCPUs (AMD EPYC).", "Together these used 381 vCPU-hours."]}}